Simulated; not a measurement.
{"formula": "YbS", "space_group": "Fm-3m", "property": "relaxed structure and ground state", "method": {"name": "vdW-DF2", "program": "VASP 6.6.1", "in_general": "The crystal is relaxed with density functional theory in VASP, a plane-wave PAW code, using vdW-DF2, a nonlocal van der Waals functional, with spin. DFT starts from a learned potential's guess (PET-MAD or PET-OMat) where that lies near the starting structure, and from the starting structure too where the guess goes far. A few collinear magnetic orders are tried wherever a moment survives, and the relaxation keeps the starting symmetry unless such an order lowers it. All this is at 0 K, for perfectly ordered crystals, without zero-point energy, spin–orbit coupling or a Hubbard U. VASP gives the energies, forces and stresses, and our own optimiser moves the atoms and the cell, with the stress corrected for the finite cutoff."}, "caution": "Some of these results are doubtful; see the notes after them.", "structure": {"cell": {"a": 5.748}, "sites": [["Yb", "4a", 0, 0, 0], ["S", "4b", 0.5, 0.5, 0.5]], "relaxed_in": "vdW-DF2", "starting_structure": "a measured one from the Crystallography Open Database", "before_relaxation": {"space_group": "Fm-3m", "cell": {"a": 5.677}, "sites": [["Yb", "4a", 0, 0, 0], ["S", "4b", 0.5, 0.5, 0.5]]}}, "values": {"volume_Å3_per_atom": 23.74, "density_g_per_cm3": 7.17, "formation_energy_eV_per_atom": -2.212, "band_gap_eV": 0.0, "magnetic_order": "none"}, "measured": ["Measured at an unlisted temperature: a = 5.677 Å (Valence Instab. Relat. Narrow-Band Phenom., Proc. Int. Conf., page 61, 1977; COD 1538573). The relaxed volume is 3.8% larger."], "notes_on_the_results": {"notes": ["Relaxed YbS: space group Fm-3m, 2 atoms in the primitive cell, 23.74 Å³ per atom, 7.17 g/cm³", "Neighbours: Yb has 6 S at 2.87 Å [YbS₆ octahedron]. S has 6 Yb at 2.87 Å.", "Formation energy: −2.212 eV per atom, from fcc Yb (space group Fm-3m) and orthorhombic S₈ (space group Fddd).", "Magnetism: no moments. No lower state came from starting with parallel spins.", "Band gap (vdW-DF2): none, as the valence and conduction bands overlap, by at least 0.10 eV. The density of states at the Fermi level, averaged over about 0.1 eV, is 0.46 per eV per atom. But vdW-DF2 puts ytterbium's filled 4f states too high, which often closes a gap. The electrons here nearly fill whole bands, so the real crystal may well be a semiconductor."], "on_the_method": {"caveats": ["The density of states at the Fermi level, averaged over about 0.1 eV, is 0.46 per eV per atom. But vdW-DF2 puts ytterbium's filled 4f states too high, which often closes a gap."]}}, "run_times": {"this_calculation": ["VASP, vdW-DF2 single point, 3 runs (2 atoms, light settings): from 17 s (1,024 k-points) to 25 s (1,024 k-points, spin-polarised) on 16 vCPUs (AMD EPYC), summing to 61 s.", "The learned potential PET-OMat, finite-difference Hessian to precondition DFT's relaxation, 2 runs (2 atoms): 8 to 10 s each on 4 vCPUs (AMD EPYC).", "VASP, vdW-DF2 relaxation, 2 runs (2 atoms): 57 s (13×13×13 k-mesh, 3 steps) and 85 s (1,024 k-points, 5 steps) on 16 vCPUs.", "VASP, vdW-DF2 single point with band energies (2 atoms, 1,024 k-points, bands at 96 k-points): 20 s on 16 vCPUs (AMD EPYC).", "Together these used 61 vCPU-minutes."]}}